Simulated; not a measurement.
{"formula": "USb2", "space_group": "P4/nmm", "property": "Bader charges", "method": {"name": "r²SCAN+rVV10, with Bader's analysis of the density", "program": "our DFT code", "known_error": "In our tests on over 100 crystals, our DFT code's and VASP's mean charges of an element differed by 0.01 e in the median, and by about 0.3 e at most, in perchlorates, where our DFT code's match a calculation with all the electrons."}, "notes": ["Sites are numbered by element in the order of the structure's list, and are given only where an element's atoms differ by 0.05 e or more.", "A Bader charge is not an oxidation state: in a salt it's usually smaller, and in an alloy it also counts how the atoms share the space.", "Our own script averages the atoms' charges, and gives any maximum of the density on a bond between two like atoms of a non-metal or metalloid to those atoms.", "Electrons between the atoms, as in an electride, count as an atom's unless the density has a maximum there.", "The values leave out spin–orbit coupling.", "The remaining notes are on the crystal's structure and ground state.", "A partly filled 5f shell has several states in r²SCAN, and a calculation can end in one that is up to 0.1 eV per atom above the lowest, with another gap and another ranking of the magnetic orders. In our tests, r²SCAN's volumes for metals with moments on uranium ran from 4% too small to 7% too large.", "DFT can miss strong correlation in the 5f bands of uranium, so the real states at the Fermi level may be quite different.", "r²SCAN+rVV10 can give a metal moments that are too large, or that the real one lacks, and can choose the wrong order."], "caution": "The crystal's structure or ground state is in some doubt; see the notes after the results.", "values": {"mean_charges_e": {"U": 1.47, "Sb": -0.73}, "charges_of_unlike_sites_e": {"Sb1": -0.46, "Sb2": -1.01}, "mean_basin_volumes_Å3": {"U": 22.4, "Sb": 29.9}}, "structure": {"origin_choice": 2, "cell": {"a": 4.316, "c": 8.841}, "sites": [["U", "2c", 0.25, 0.25, 0.2799], ["Sb", "2a", 0.75, 0.25, 0], ["Sb", "2c", 0.25, 0.25, 0.6392]], "relaxed_in": "r²SCAN+rVV10", "starting_structure": "a measured one from the Crystallography Open Database"}, "ground_state": {"method": "r²SCAN+rVV10", "program": "our DFT code", "energy_above_hull_meV_per_atom": 0, "magnetic_order": "antiferromagnetic"}, "notes_on_the_results": {"notes": ["The remaining notes are on the crystal's structure and ground state.", "The ground state's moments on uranium are the spins alone, without the orbital moments that spin–orbit coupling brings. The real moments on uranium, and their order, may be quite different, and in many such metals they vanish.", "In its magnetic order, a distortion strains the crystal by up to 1.5% and shifts atoms by up to 0.02 Å, which is averaged out in the structure that is given."]}, "run_times": {"this_property": ["Our DFT code, r²SCAN+rVV10 single point with Bader charges (12 atoms, 256 k-points, spin-polarised): 99 s on 16 vCPUs (AMD EPYC)."]}}